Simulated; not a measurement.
{"formula": "Sc5Rh6In", "space_group": "Cmmm", "property": "relaxed structure and formation energy", "method": {"name": "r²SCAN", "program": "dft", "known_error": "On alloys and other crystals with few anions or none in our tests, it missed measured formation enthalpies by 0.05 eV per atom and volumes by 1.5% on average. Its competing phases and elements may have used any of our builds. Put on one zero, their energies agreed within 0.13 meV per atom in nine of ten, but about one magnetic run in fifty ended in another state."}, "notes": ["A learned potential took the relaxation's first steps, and DFT finished it. No distortion of lower symmetry was looked for, except any that an order of spins or orbitals brings, so the crystal may be unstable against one.", "The hull is built from a list of measured and predicted phases of these elements, in the same method. Most of those were relaxed by a learned potential and then loosely by DFT, which in a few left the potential's cell as it was.", "In our tests the cohesive energies of 22 transition metals missed by 0.4 eV per atom on average, and a compound carries its elements' errors in proportion.", "The states at the Fermi level are averaged over about 0.1 eV.", "A label such as Sc1 counts that element's sites, in the structure's order.", "The formation energy is relative to hcp Sc (ferromagnetic in r²SCAN, unlike the real metal; the moments lower that metal by about 40 meV per Sc atom), fcc Rh and tetragonal In."], "structure": {"cell": {"a": 4.517, "b": 13.562, "c": 6.446}, "sites": [["Sc", "2a", 0, 0, 0], ["Sc", "4i", 0, 0.3333, 0], ["Sc", "4j", 0, 0.337, 0.5], ["Rh", "4l", 0, 0.5, 0.2433], ["Rh", "8n", 0, 0.1686, 0.2491], ["In", "2d", 0, 0, 0.5]], "relaxed_in": "r²SCAN", "before_relaxation": {"source": "a calculated one from the Alexandria database", "space_group": "Cmmm", "cell": {"a": 4.553, "b": 13.657, "c": 6.476}, "sites": [["Sc", "2a", 0, 0, 0], ["Sc", "4i", 0, 0.3334, 0], ["Sc", "4j", 0, 0.3368, 0.5], ["Rh", "4l", 0, 0.5, 0.2427], ["Rh", "8n", 0, 0.1688, 0.2488], ["In", "2d", 0, 0, 0.5]]}}, "values": {"formation_energy_eV_per_atom": -1.022, "energy_above_hull_meV_per_atom": 8, "cohesive_energy_eV_per_atom": 5.62, "band_gap_eV": 0.0, "states_at_fermi_level_per_eV_per_atom": 0.23, "unenhanced_sommerfeld_coefficient_mJ_per_K2_per_mol_of_atoms": 0.53, "density_g_per_cm3": 8.05, "volume_Å3_per_atom": 16.45, "magnetic_order": "none", "dimensions_of_bonding": 3, "is_polar": false, "nearest_neighbours_Å": {"Sc–Rh": 2.75, "Rh–In": 2.8}, "neighbours": {"Sc1": "8 Rh (4 at 2.75 and 4 at 2.79 Å), 4 Sc at 3.20 Å and 2 In at 3.22 Å", "Sc2": "8 Rh (4 at 2.75 and 4 at 2.77 Å) and 6 Sc (2 at 3.19, 2 at 3.20 and 2 at 3.22 Å)", "Sc3": "8 Rh (2 at 2.76, 4 at 2.78 and 2 at 2.80 Å), 2 In at 3.16 Å and 4 Sc (2 at 3.22 and 2 at 3.27 Å)", "Rh1": "6 Sc (4 at 2.75 and 2 at 2.76 Å), 2 In at 2.80 Å and 6 Rh (1 at 3.14, 4 at 3.21 and 1 at 3.31 Å)", "Rh2": "7 Sc at 2.75 to 2.80 Å, 1 In at 2.80 Å and 6 Rh (2 at 3.16, 3 at 3.21 and 1 at 3.23 Å)", "In": "8 Rh at 2.80 Å and 6 Sc (4 at 3.16 and 2 at 3.22 Å)"}, "lowest_mixture_of_other_formulas": [{"formula": "Sc3Rh4In", "space_group": "Im-3m", "share_of_atoms": 0.667, "formation_energy_eV_per_atom": -1.007, "structure_is_from": "our own calculations"}, {"formula": "ScRh", "space_group": "Pm-3m", "share_of_atoms": 0.333, "formation_energy_eV_per_atom": -1.075, "structure_is_from": "the Materials Project"}], "energy_above_that_mixture_meV_per_atom": 8}, "notes_on_the_results": {"notes": ["Another structure of this formula, one built by analogy with a form of Sc₅Rh₆Al, in space group Immm, lies 1 meV per atom below the crystal, which counts as a tie, and has nearly the same volume.", "The relaxed crystal is itself among the listed phases, one from Alexandria.", "No lower state came from starting with parallel spins."]}, "run_times": {"relaxation_and_ground_state": ["The learned potential PET-MAD, first guess at the structure, which DFT may not use (12 atoms): 10 s on 4 vCPUs (AMD EPYC).", "r²SCAN single point, 5 runs (12 atoms): from 13 s (160 k-points, light settings) to 38 s (432 k-points) on 4 vCPUs (AMD EPYC), summing to 1.8 min.", "r²SCAN relaxation (12 atoms, 192 k-points, 4 steps): 11 s on 16 vCPUs (AMD EPYC).", "r²SCAN single point with band energies (12 atoms, 216 k-points, bands at 214 k-points): 16 s on 16 vCPUs (AMD EPYC).", "Together these used 15 vCPU-minutes."]}}